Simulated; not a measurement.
{"series": "Reduction of Te(VI) with 4 × fluoride, at a net charge of q, to Te(IV), with a proton for each electron", "what_changes": "the net charge q, by protons", "about": "These values are gathered from the members' own records, and the series may have further members that aren't given here. A pair of members is compared in the methods that have both. The methods disagree on it if two put it in opposite orders, each by more than any stated margin, and it's otherwise too close to tell if one is within that margin. Signs are counted likewise. A percentage is null where the mean size is within the margin. Agreement between methods doesn't show that they're right.", "quantities": [{"quantity": "standard potential against the hydrogen electrode, in V, with 12 outer waters", "methods_and_checks": ["Single points in def2-TZVPD and SMD water, with any CCSD(T) in a local approximation (DLPNO) and near its basis limit, on B3LYP-D4's structures and vibrations of the lowest forms that a learned potential proposed, at 25 °C. Any CCSD(T) has ωB97M-V's outer waters. All methods share their arrangements, which scatter by about 6 kJ/mol a solute, so small differences between members may be chance. Against 76 potentials that were measured, or follow from measured constants, ωB97M-V's values with 12 outer waters were 0.20 V off on average (34% of their mean size), with a mean error of +0.12. The other methods' average misses were: PBE0-D3(BJ) 0.19, r²SCAN-D4 0.31, CCSD(T) 0.08 (on 12). Between like-charged cases that differ only in the ion or the ligand, the 104 changes were off by 35% of their measured mean size, and 96% of the 83 of 0.2 V or more had the right sign. Within one oxidation state, the 46 changes were off by 14% of their measured mean size, and 100% of the 35 of 0.2 V or more had the right sign. The check of ωB97M-V, whose marks were 0.3 V, 50% and 85%, was passed."], "members": [{"member": "q = −1", "note": "[TeOF₄(OH)]⁻ + 2 H⁺ + 2 e⁻ ⇌ [TeF₄(OH)]⁻ + H₂O.", "ωB97M-V": 1.26, "PBE0-D3(BJ)": 1.26, "r²SCAN-D4": 1.15, "CCSD(T)": 1.16}, {"member": "q = −2", "note": "[TeO₂F₄]²⁻ + 2 H⁺ + 2 e⁻ ⇌ [TeOF₄]²⁻ + H₂O.", "ωB97M-V": 1.18, "PBE0-D3(BJ)": 1.2, "r²SCAN-D4": 1.08, "CCSD(T)": 1.1}], "agreement": {"margin": 0.05, "all methods": {"on_each_member's_sign": {"agree": 2, "disagree": 0}, "on_each_pair's_order": {"agree": 1, "disagree": 0}}, "PBE0-D3(BJ) against ωB97M-V": {"on_each_member's_sign": {"agree": 2, "disagree": 0}, "on_each_pair's_order": {"agree": 1, "disagree": 0}, "mean_difference": 0.01, "mean_absolute_difference_as_percent_of_the_mean_size": 0.8, "mean_absolute_difference_in_changes_between_members_as_percent_of_their_mean_size": 25.0}, "r²SCAN-D4 against ωB97M-V": {"on_each_member's_sign": {"agree": 2, "disagree": 0}, "on_each_pair's_order": {"agree": 1, "disagree": 0}, "mean_difference": -0.105, "mean_absolute_difference_as_percent_of_the_mean_size": 8.6, "mean_absolute_difference_in_changes_between_members_as_percent_of_their_mean_size": 12.5}, "CCSD(T) against ωB97M-V": {"on_each_member's_sign": {"agree": 2, "disagree": 0}, "on_each_pair's_order": {"agree": 1, "disagree": 0}, "mean_difference": -0.09, "mean_absolute_difference_as_percent_of_the_mean_size": 7.4, "mean_absolute_difference_in_changes_between_members_as_percent_of_their_mean_size": 25.0}}}, {"quantity": "standard potential against the hydrogen electrode, in V, with no outer waters", "methods_and_checks": ["Single points in def2-TZVPD and SMD water, with any CCSD(T) in a local approximation (DLPNO) and near its basis limit, on B3LYP-D4's structures and vibrations of the lowest forms that a learned potential proposed, at 25 °C. Each species' form was chosen by ωB97M-V, allowing for outer waters, and so needn't be its lowest without them, or in another method. Against 76 potentials that were measured, or follow from measured constants, ωB97M-V's values with no outer waters were 0.47 V off on average (83% of their mean size), with a mean error of +0.43. The other methods' average misses were: PBE0-D3(BJ) 0.36, r²SCAN-D4 0.27, LC-ωPBE-D3(BJ) 0.44, CCSD(T) 0.29 (on 12). Between like-charged cases that differ only in the ion or the ligand, the 104 changes were off by 29% of their measured mean size, and 99% of the 83 of 0.2 V or more had the right sign. Within one oxidation state, the 46 changes were off by 18% of their measured mean size, and 100% of the 35 of 0.2 V or more had the right sign. The check of ωB97M-V, whose marks were 0.3 V, 50% and 85%, was missed."], "members": [{"member": "q = −1", "note": "[TeOF₄(OH)]⁻ + 2 H⁺ + 2 e⁻ ⇌ [TeF₄(OH)]⁻ + H₂O.", "ωB97M-V": 1.28, "PBE0-D3(BJ)": 1.28, "r²SCAN-D4": 1.13, "LC-ωPBE-D3(BJ)": 1.24, "CCSD(T)": 1.17}, {"member": "q = −2", "note": "[TeO₂F₄]²⁻ + 2 H⁺ + 2 e⁻ ⇌ [TeOF₄]²⁻ + H₂O.", "ωB97M-V": 1.13, "PBE0-D3(BJ)": 1.14, "r²SCAN-D4": 0.99, "LC-ωPBE-D3(BJ)": 1.09, "CCSD(T)": 1.05}], "agreement": {"margin": 0.05, "all methods": {"on_each_member's_sign": {"agree": 2, "disagree": 0}, "on_each_pair's_order": {"agree": 1, "disagree": 0}}, "PBE0-D3(BJ) against ωB97M-V": {"on_each_member's_sign": {"agree": 2, "disagree": 0}, "on_each_pair's_order": {"agree": 1, "disagree": 0}, "mean_difference": 0.005, "mean_absolute_difference_as_percent_of_the_mean_size": 0.4, "mean_absolute_difference_in_changes_between_members_as_percent_of_their_mean_size": 6.7}, "r²SCAN-D4 against ωB97M-V": {"on_each_member's_sign": {"agree": 2, "disagree": 0}, "on_each_pair's_order": {"agree": 1, "disagree": 0}, "mean_difference": -0.145, "mean_absolute_difference_as_percent_of_the_mean_size": 12.0, "mean_absolute_difference_in_changes_between_members_as_percent_of_their_mean_size": 6.7}, "LC-ωPBE-D3(BJ) against ωB97M-V": {"on_each_member's_sign": {"agree": 2, "disagree": 0}, "on_each_pair's_order": {"agree": 1, "disagree": 0}, "mean_difference": -0.04, "mean_absolute_difference_as_percent_of_the_mean_size": 3.3, "mean_absolute_difference_in_changes_between_members_as_percent_of_their_mean_size": 0.0}, "CCSD(T) against ωB97M-V": {"on_each_member's_sign": {"agree": 2, "disagree": 0}, "on_each_pair's_order": {"agree": 1, "disagree": 0}, "mean_difference": -0.095, "mean_absolute_difference_as_percent_of_the_mean_size": 7.9, "mean_absolute_difference_in_changes_between_members_as_percent_of_their_mean_size": 20.0}}}]}